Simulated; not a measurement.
{"formula": "CsRbSiS3", "space_group": "C2/m", "property": "effective masses", "method": {"name": "r²SCAN+rVV10 without spin–orbit coupling or phonons, as the bare bands' conductivity masses, averaged over each edge's carriers at 300 K", "program": "The DFT code and BoltzTraP2 26.3.1", "known_error": "We have no test on bands as narrow as its holes', whose masses depend strongly on the functional, and whose real carriers often hop as small polarons, while in our tests the electrons' masses of 12 semiconductors were 8% off HSE06's."}, "notes": ["A carrier's mass is the harmonic mean over directions.", "The distance to the next band is the least at one k-point, among the states within 0.1 eV of the edge.", "Coordinates of k are in the reciprocal axes of the conventional cell.", "The remaining notes are on the crystal's structure and ground state.", "The gap in r²SCAN+rVV10 is typically 20 to 30% too narrow, by our tests."], "caution": "Some of these results are doubtful; see the notes after them.", "values": {"electron_mass_mₑ": 1.2, "electron_masses_by_direction_mₑ": {"at 14° from [101]": 0.74, "along b": 1.2, "at 8° from [10−1]": 4.0}, "electron_density_of_states_mass_mₑ": 1.7, "effective_density_of_conduction_states_at_300_K_per_cm3": 5.4e+19, "conduction_bottom_at": "zone-boundary point k = (1, 0, −0.5)", "distance_to_the_next_conduction_band_eV": 0.53, "hole_mass_mₑ": 6.1, "hole_masses_by_direction_mₑ": {"at 4° from a": 3.2, "along b": 9.4, "at 4° from the normal to the ab plane": 13}, "hole_density_of_states_mass_mₑ": 9.5, "effective_density_of_valence_states_at_300_K_per_cm3": 7.3e+20, "valence_top_at": "Γ", "distance_to_the_next_valence_band_eV": 0.0}, "structure": {"cell": {"a": 13.468, "b": 6.971, "c": 9.78, "beta": 126.68}, "sites": [["Cs", "4i", 0.2013, 0, 0.815], ["Rb", "4i", 0.4213, 0, 0.6439], ["Si", "4i", 0.1171, 0, 0.1807], ["S", "4g", 0, 0.2315, 0], ["S", "4i", 0.1148, 0, 0.3903], ["S", "4i", 0.2912, 0, 0.2336]], "relaxed_in": "r²SCAN+rVV10", "starting_structure": "a calculated one, made by putting other elements into a structure from the Materials Project or the Crystallography Open Database and relaxing it with the learned potential PET-OMat"}, "ground_state": {"method": "r²SCAN+rVV10", "program": "dft", "energy_above_hull_meV_per_atom": 0, "magnetic_order": "none"}, "notes_on_the_results": {"notes": ["The valence band comes within 0.02 eV of its top at the zone-boundary point k = (1, 0, −0.5) too.", "HSE06 puts a band edge in another valley, so the masses may differ from these."]}, "run_times": {"this_property": ["r²SCAN+rVV10 single point with band energies, 5 runs (12 atoms, 36 k-points): from 4 s (bands at 46 k-points) to 10 s (bands at 255 k-points) on 16 vCPUs (AMD EPYC), summing to 41 s.", "BoltzTraP2, band interpolation and Boltzmann transport (12 atoms, 6 bands, 553 irreducible k-points): 4 s on 4 vCPUs (AMD EPYC).", "Together these used 11 vCPU-minutes."]}}